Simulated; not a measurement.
{"what": "The least recoil energy that knocks GaCl off a surface, as in sputtering and in the ion step of plasma atomic layer etching", "surface": "a rearranged form of amorphous InGaZnO₄ with OH, then modified (OH replaced by Cl: 6 in the cell, or 5.2 per nm²)", "kick": "It's given to the group GaCl, led by its Ga, with ligands that it shared with its neighbours, along the outward normal. All its atoms get the same velocity, whereas a real collision usually hits one. Of a recoil of the Ga alone, only 66% would be the motion of the group as a whole, so its threshold could be quite different.", "series": "Other records change the material, its ending, the modifier, its coverage, the kicked atoms or the angle.", "method": "Born–Oppenheimer molecular dynamics in plane-wave PAW DFT, with r²SCAN in VASP, a cutoff of 400 eV and no dipole correction. It has Γ alone, Gaussian smearing of 0.08 eV, whose free energy it follows, and the PAW files Cl, Ga_d, H, In_d, O and Zn.", "search": "The kicked atoms are given one common velocity, and the rest start still, at 0 K. Velocity Verlet moves them on VASP's forces, with no thermostat and a time step that keeps each move under about 0.1 Å. As bonds stretch, the electrons are solved again from spin-polarised starts, and a lower state is taken. A trial near the threshold then goes back to about where that state became the lower. The energy that it still gains is added to the outward motion of the kicked atoms and their ligands. A trial ends once the leading atom has turned back, or has come clear, with whatever it carries, by 2.5 Å more than the covalent radii's sum and at least 4 Å, or by 0.8 Å less once it's over the whole slab and pulled by under 0.2 eV/Å. One that does neither in 1.6 ps or 700 steps, or that nears the slab's next image, counts as not leaving. One that is clear counts as leaving if it has energy to spare. That is its kinetic energy along the normal, less the binding that remains and the numerical drift of the total energy, of which a hot molecule, or one with atoms that weren't kicked, is charged only its rise's share. The binding comes from the slab and the fragment calculated apart, each neutral and as it stands. Kicks are tried until one that takes it off and one that doesn't lie within 6%. That assumes that a stronger kick never does less, which can fail where the atom runs into others or can take them with it. Where that seemed likely, a weaker kick was tried too.", "limits": "This is one site and one direction, and counts only the first flight. What leaves is taken to be neutral, and the electrons stay in their lowest state that was found. Their total spin is free to change, which a real flight may be too quick for, and would then cost more. There are no vibrations, which would spread the threshold, and no spin–orbit coupling, which would lower it for a heavy open-shell atom. It isn't the ion energy at which sputtering begins, since an ion passes on only part of its energy, and that has to be turned outwards.", "check_against_measurements": "Three thresholds in r²SCAN were checked against electron-beam damage. A threshold's largest part is the energy to free an atom, which was checked by 24 elements' cohesive energies, without zero-point or spin–orbit terms. In r²SCAN those are a mean of 0.36 eV (6%) off, and the differences between elements 0.51 eV (25%), of which 94% have the right sign. The three thresholds meet the marks that were set beforehand, and those differences miss theirs, of 20%. Neither check has a surface of this sort, so it's unchecked.", "slab": "Ga₁₂In₁₂Zn₁₂Cl₆H₈O₄₉, over 116 Å². The slab was cut from a glass that the learned potential PET-MAD-S 1.6 quenched from the melt, and that r²SCAN+rVV10 relaxed to zero stress. Its lower part is held, and carries three split water molecules. That potential placed the water, and annealed the slab, and r²SCAN+rVV10 then chose among several forms. This is one patch of 1.2 nm² of one glass, whose sites differ from each other and from other patches'. All that, and any count in its name, describes the surface as it was first made. A further search with nothing added, on learned potentials and then in DFT, found a rearranged form, which is the start here. Its energy against the first, in eV a cell, is -0.44 in r²SCAN+rVV10, -0.20 in RPBE and -0.43 in rev-vdW-DF2. Back bonds broken: 3 Ga–O, 2 In–O and 1 Zn–O. New ones: 2 In–O, 1 Ga–O and 1 Zn–O. A real surface needn't have this form. The modified layer is the lowest, in r²SCAN+rVV10 in our DFT code, of those that learned potentials proposed after 6,696 trial structures. A plasma leaves a layer that is less ordered, and often thicker. Its lattice is r²SCAN+rVV10's, from our DFT code. Its free atoms were relaxed in r²SCAN in VASP, to a largest force of 0.03 eV/Å.", "threshold_in_r²SCAN": {"eV": 15.1, "between_eV": [14.68, 15.49], "found": "as the middle of those two kicks, to within 2.7%", "the_Ga_leaves_just_above_it_as": "GaCl", "ratio_to_the_frozen_removal_energy": 1.75}, "the_kicked_atoms": {"about": "In r²SCAN, before the kick. Bonds are judged by distance, up to 1.25 times the covalent radii's sum, but none is counted between a compound's cations, and only one for an H on a non-metal. Bader's charges scatter by about 0.1 e between like atoms.", "kicked_mass_Da": 105.2, "depth_of_the_Ga_under_the_highest_atom_Å": 3.27, "bonds_to_the_rest_Å": {"Ga–O": [1.82, 1.86, 1.89], "Cl–In": [2.65]}, "bonds_within_the_group_Å": {"Ga–Cl": [2.2]}, "Bader_charges_e": {"the_kicked_Ga": 1.82, "the_whole_group": 1.25, "mean_of_the_atoms_that_hold_it": {"In": 1.85, "O": -1.27}}, "the_slab's_gap_on_these_k_points_eV": 2.22}, "frozen_removal_energy": {"about": "The energy to take the kicked atoms far away with every atom frozen, theirs and the slab's, as single points on the r²SCAN structure. The slab and the free atoms are each neutral, and each the lowest that a few starting spins led to. The other methods start from r²SCAN's electronic states, and only rVV10 has long-range dispersion. Nothing relaxes, so it's more than a desorption energy.", "eV": {"r²SCAN": 8.63, "r²SCAN+rVV10": 9.02, "PBEsol": 8.43, "RPBE": 6.72, "HSE06": 8.62}, "the_methods": "agree that it costs energy", "spread_eV": 2.3, "spread_%_of_r²SCAN's": 26.6, "moments_in_r²SCAN_μB": {"free GaCl": 0, "the slab that is left": 2.0}}, "trials_in_r²SCAN": [{"kick_eV": 12.39, "outcome": "the Ga turned back", "after_fs": 340, "steps_calculated": 229, "highest_rise_of_the_group's_centre_Å": 3.83, "gained_by_changes_of_spin_state_eV": 0.06, "drift_of_the_total_energy_%_of_the_kick": 2.2}, {"kick_eV": 14.68, "outcome": "the Ga turned back", "after_fs": 309, "steps_calculated": 212, "highest_rise_of_the_group's_centre_Å": 4.68, "gained_by_changes_of_spin_state_eV": 0.01, "drift_of_the_total_energy_%_of_the_kick": 1.0}, {"kick_eV": 15.49, "outcome": "GaCl leaves", "after_fs": 202, "steps_calculated": 141, "highest_rise_of_the_group's_centre_Å": 5.56, "kinetic_energy_along_the_normal_eV": 1.78, "binding_that_remains_eV": 0.12, "spare_eV": 1.6, "gained_by_changes_of_spin_state_eV": 0.02, "drift_of_the_total_energy_%_of_the_kick": 0.7}], "the_slowest_flight_that_left": {"about": "In r²SCAN, after the kick of 15.49 eV. The rise, the kinetic energy and the pull are along the normal, for the centre of mass of the kicked atoms with any ligands that hung on them, less any that have broken away. Their moment is that within the PAW spheres, which hold only part of it.", "columns": ["fs", "rise_Å", "kinetic_energy_eV", "the_cell's_potential_energy_eV", "pull_back_eV_per_Å", "moment_μB"], "rows": [[10.3, 0.54, 13.81, 1.58, 5.27, 0.0], [20.8, 1.04, 10.81, 4.11, 6.44, 0.0], [32.8, 1.53, 7.83, 6.61, 4.48, 0.26], [46.3, 2.01, 6.39, 7.8, 2.51, 0.54], [61.3, 2.5, 5.28, 8.48, 2.07, 0.55], [79.3, 3.03, 4.18, 9.1, 2.06, 0.54], [97.3, 3.5, 3.24, 9.48, 1.88, 0.51], [119.8, 4.01, 2.42, 9.88, 1.24, 0.39], [145.3, 4.52, 1.97, 10.34, 0.54, 0.19], [172.3, 5.02, 1.82, 10.2, 0.08, 0.03], [199.3, 5.51, 1.78, 10.07, 0.07, 0.0]], "hardest_pull_eV_per_Å": 6.44, "at_a_rise_of_Å": 1.04, "as_GaCl_comes_clear": {"angle_from_the_normal_deg": 44, "kinetic_energy_of_its_sideways_motion_eV": 1.71, "kinetic_energy_of_its_rotation_and_vibration_eV": 0.05, "kinetic_energy_of_the_slab_eV": 1.94, "largest_move_of_an_atom_of_the_slab_Å": 1.1}}, "tests_of_the_method": {"The frozen removal energy in r²SCAN on a shifted 2×2 mesh": {"eV": 8.68, "difference_eV": 0.04, "difference_%": 0.5}}, "structure": {"about": "In Å, with atoms counted from 0.", "cell": [[10.829, 0.0, 0.0], [0.318, 10.751, 0.0], [0.0, 0.0, 26.0]], "symbols": ["O", "O", "Zn", "Zn", "O", "In", "In", "O", "O", "O", "Zn", "O", "O", "In", "Ga", "Ga", "O", "O", "O", "O", "O", "Zn", "O", "In", "In", "O", "O", "O", "O", "In", "O", "In", "Zn", "O", "Ga", "Zn", "In", "O", "Zn", "O", "O", "H", "H", "O", "H", "H", "O", "H", "H", "In", "O", "O", "O", "O", "Ga", "O", "O", "Zn", "O", "O", "Ga", "O", "O", "O", "O", "Ga", "Ga", "In", "Zn", "Zn", "In", "In", "Ga", "O", "O", "O", "Ga", "O", "O", "Zn", "O", "Zn", "O", "O", "O", "O", "Ga", "Ga", "Ga", "O", "O", "H", "Cl", "Cl", "Cl", "Cl", "Cl", "Cl", "H"], "positions": [[8.868, 9.608, 3.05], [4.489, 2.702, 5.114], [3.717, 7.121, 3.902], [6.086, 3.032, 4.03], [6.423, 4.947, 3.963], [3.377, 4.463, 5.578], [2.622, 1.39, 5.402], [1.716, 3.176, 5.243], [3.888, 10.652, 4.162], [0.259, 7.92, 5.051], [0.766, 6.134, 4.088], [2.601, 5.678, 4.016], [10.501, 5.272, 5.447], [7.698, 0.346, 4.124], [4.83, 9.322, 5.173], [9.493, 8.29, 4.071], [5.386, 7.717, 4.442], [3.435, 8.628, 6.243], [8.09, 4.944, 6.619], [6.345, 10.305, 5.376], [8.415, 7.617, 5.45], [1.709, 9.127, 5.236], [9.246, 10.39, 5.787], [6.727, 6.307, 5.645], [10.23, 7.105, 6.838], [7.258, 2.042, 5.269], [2.184, 5.177, 7.183], [3.678, 0.929, 7.12], [9.913, 2.411, 6.734], [0.573, 3.853, 6.89], [4.987, 5.459, 6.582], [7.68, 9.351, 6.783], [4.381, 7.154, 7.381], [0.994, 0.127, 5.881], [10.218, 0.599, 6.681], [8.079, 2.971, 6.749], [5.629, 1.426, 6.6], [6.286, 7.765, 7.385], [2.419, 8.978, 7.968], [6.467, 2.804, 7.964], [10.09, 6.826, 2.95], [9.985, 6.903, 2.0], [9.552, 5.044, 5.396], [6.706, 1.677, 2.732], [6.159, 1.301, 2.038], [6.772, 5.285, 3.134], [2.513, 8.651, 3.381], [1.832, 8.44, 2.737], [3.297, 10.146, 3.561], [2.268, 5.41, 9.286], [0.55, 8.521, 7.909], [3.287, 7.323, 8.922], [10.392, 5.517, 8.208], [7.155, 5.721, 9.211], [10.239, 9.355, 9.116], [8.759, 8.326, 8.463], [6.583, 0.08, 7.96], [5.651, 4.57, 8.308], [3.013, 10.133, 9.358], [1.578, 2.387, 8.209], [2.94, 1.229, 8.883], [10.022, 0.361, 8.546], [4.233, 4.6, 9.668], [4.462, 1.679, 9.911], [8.922, 3.266, 9.2], [8.661, 4.964, 8.451], [7.116, 7.561, 9.123], [6.565, 1.274, 9.582], [4.098, 8.594, 10.159], [9.214, 0.384, 11.837], [1.372, 2.637, 12.267], [10.788, 2.191, 9.517], [4.781, 3.278, 10.8], [8.254, 7.915, 11.478], [1.613, 1.356, 10.662], [10.187, 6.69, 12.963], [8.417, 3.367, 11.013], [7.562, 0.008, 10.906], [0.979, 4.067, 10.583], [10.153, 8.443, 12.285], [9.774, 2.169, 11.524], [1.843, 10.263, 11.051], [6.633, 2.941, 10.988], [5.991, 8.564, 10.188], [9.071, 5.02, 11.391], [10.763, 9.638, 10.892], [8.391, 6.37, 12.488], [7.005, 9.28, 11.589], [0.119, 5.398, 11.715], [1.11, 6.649, 10.68], [0.771, 4.398, 13.206], [0.373, 4.552, 14.071], [3.845, 3.422, 12.787], [5.909, 9.708, 13.365], [9.183, -0.704, 13.816], [6.75, 5.739, 13.68], [1.38, 0.9, 13.884], [13.756, 8.612, 12.191], [1.659, 7.277, 11.189]], "held_atoms": [0, 1, 2, 3, 4, 5, 6, 7, 8, 9, 10, 11, 12, 13, 14, 15, 16, 17, 18, 19, 20, 21, 22, 23, 24, 25, 26, 27, 28, 29, 30, 31, 32, 33, 34, 35, 36, 37, 38, 39, 40, 41, 42, 43, 44, 45, 46, 47, 48], "kicked_atoms": [72, 92], "direction_of_the_kick": [0, 0, 1], "moves_of_over_0.2_Å_by_the_end_of_the_trial_at_15.49_eV": {"In 49": [-0.23, -0.03, -0.08], "O 59": [-0.24, -0.1, -0.02], "O 62": [-0.19, 0.1, -0.25], "O 63": [-0.3, 0.49, -0.18], "O 64": [-0.24, -0.01, 0.43], "In 67": [-0.31, 0.01, -0.05], "In 70": [-0.27, -0.13, 0.0], "In 71": [-0.32, 0.03, -0.05], "Ga 72": [2.58, -0.24, 5.57], "O 74": [-0.22, -0.04, -0.11], "Ga 76": [0.1, -0.13, 0.57], "O 78": [-0.32, -0.04, -0.01], "O 80": [0.09, -0.16, 0.39], "Zn 81": [-0.12, -0.06, -0.17], "O 82": [0.3, -0.72, 0.79], "O 84": [-0.03, -0.08, 0.51], "Ga 86": [0.06, 0.15, 0.24], "O 90": [0.37, 0.13, -0.14], "H 91": [0.79, 0.24, -0.08], "Cl 92": [2.2, -0.19, 5.56], "Cl 94": [0.21, 0.09, 0.08], "Cl 95": [0.05, 0.45, 0.37], "Cl 96": [0.61, 0.5, 0.24]}}, "run_times": ["r²SCAN relaxation in VASP (99 atoms): 1,787 s on 16 vCPUs (Intel Xeon).", "single point in VASP (r²SCAN), 5 runs (97 to 99 atoms): 264 to 2,529 s each on 16 vCPUs (AMD EPYC, Intel Xeon).", "single points of a free atom or molecule in VASP, in several spin states (r²SCAN), 2 runs (2 atoms): 61 to 85 s each on 16 vCPUs (AMD EPYC, Intel Xeon).", "a leg of a r²SCAN trajectory in VASP, 22 runs (99 atoms): 2,737 to 5,569 s each on 16 vCPUs (AMD EPYC, Intel Xeon).", "single points in VASP (r²SCAN, r²SCAN+rVV10, PBEsol, RPBE), 2 runs (97 to 99 atoms): 430 to 1,211 s each on 16 vCPUs (AMD EPYC, Intel Xeon).", "single points of a free atom or molecule in VASP, in several spin states (r²SCAN, r²SCAN+rVV10, PBEsol, RPBE) (2 atoms): 74 s on 16 vCPUs (AMD EPYC).", "r²SCAN single point in VASP, with Bader's charges by critic2 (99 atoms): 218 s on 16 vCPUs (AMD EPYC).", "single points in VASP (r²SCAN, HSE06), 2 runs (97 to 99 atoms): 1,427 to 2,969 s each on 16 vCPUs (AMD EPYC, Intel Xeon).", "single points of a free atom or molecule in VASP, in several spin states (r²SCAN, HSE06) (2 atoms): 76 s on 16 vCPUs (AMD EPYC)."]}